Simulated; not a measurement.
{"property": "XPS core-level shifts at a defect", "host": "4H-SiC", "formula": "SiC", "space_group": "P6_3mc", "defect": "Be on a site of Si next to O on a site of C", "symbol": "Be_Si–O_C(0)", "charge": 0, "series": ["Core-level shifts of O in 4H-SiC", "Core-level shifts of Be in 4H-SiC", "Core-level shifts of the host's atoms around a guest on a site of Si next to O on a site of C in 4H-SiC"], "method": "Every value is calculated by DFT, and not measured, in the plane-wave PAW program VASP 6.6.1. The cell has 160 sites, on a lattice from r²SCAN in our DFT code, with one mean-value k-point, a cutoff of 410 eV and the PAW files Be_GW, C, O and Si_GW. The start is the lowest state of this charge in an earlier search of many sites, shapes and spins, in r²SCAN and HSE06. Its relaxation is in the meta-GGA r²SCAN, as a closed shell. That state's bonds, charges and core levels are used to choose at most three atoms, within 5.5 Å of the defect. On that structure, r²SCAN, the screened hybrid HSE06 and the GGA PBEsol give each one's binding energy as the difference of two total energies (ΔSCF), without and with a whole core hole. Its electron leaves the cell, the valence electrons relax, and the atoms and the other core electrons are held. The hole has no spin, and there is no spin–orbit coupling. Such an energy holds a constant of the PAW file, so only its shift is given, from a reference in the same supercell. Our own code aligns each cell with the perfect one by its far atoms' core levels, and takes out the potential of a charged defect's images, as Kumagai and Oba's point charges (Phys. Rev. B 89, 195205) in the crystal's calculated static permittivity. Bader charges are from critic2, with the smooth valence density summed in the whole density's basins, so they can differ from all-electron ones. The warm-ups start from neutral atoms' density, which in a charged cell draws a harmless warning from VASP's mixer (BRMIX).", "definitions": "A positive shift is to a higher binding energy. It's that between two peaks of one sample, with one Fermi level, in the limit of few defects. A defect that moves the Fermi level also moves all the peaks together, which isn't counted. A charged defect's own potential is counted, with no screening by free carriers or by a nearby defect of the other sign. The initial-state part is from the Kohn–Sham core level in the ground state, and the screening part is the rest, which is negative where the electrons screen the hole better than at the reference. The final state is the one that an SCF with a closed shell reached, and there are no satellites, widths or intensities. Few atoms lie beside a dilute defect, so a shift doesn't show that its peak could be seen. A small v is a vacancy.", "lab_check": "This method missed its lab check, whose mark was a mean miss of 25%. On 36 shifts of a host's atom with one or two known bonds changed, r²SCAN's mean miss was 0.63 eV, or 56% of the measured shifts' mean size (59% in HSE06 and 52% in PBEsol). Of the 34 that were measured at 0.3 eV or more, it gave 33 the right sign and 1 almost no shift, but it gave the smaller shift of Si–H in silicon the wrong sign. All are lines of O, C, Si, Ge or As, so no metal's line was checked, and none was measured at a lone defect in a bulk crystal. They are of the same bond at a surface, at an interface or in a film, where its strain, screening and charge differ. Our shift was too large in 13 of the 14 where our defect was charged (mostly O–H), and too small in 15 of the 22 where it was neutral. On 6 shifts between two forms of a guest, mostly in heavily doped or implanted samples, r²SCAN's mean miss was 2.55 eV (89%), with every sign right. Most of that miss is from two shifts in SiO₂ between forms of opposite charge, which it made about 2.5 times too large.", "known_error": "In our tests in r²SCAN, a cell about twice as large moved 35 shifts at 16 charged defects by a mean 0.02 eV (1.5% of their mean size) and at most 0.08, and 12 shifts at 6 neutral ones by a mean 0.04 eV (6%) and at most 0.15, at a deep defect in silicon. A cutoff of 600 eV with harder PAW files for the light elements moved 20 shifts by a mean 0.01 eV (0.7%). Like atoms' core levels in the perfect cells differ by up to 0.04 eV, and mostly by under 0.01, so a shift of under 0.1 eV means little. Searching 61 defects again, with three times the random moves, found a lower state at 7 of their 183 stable charges (4%).", "notes": ["For Be 1s, r²SCAN's initial-state shifts are rough, and so are its screening parts. The whole shifts aren't affected.", "In our tests on a few gas molecules, the frozen core of this PAW file for Si made Si 2p shifts about 10% larger than all-electron ΔSCF's in PySCF with bonds to F or Cl, and about 20% with bonds to O."], "lines": [{"line": "O 1s", "atom": "O1", "which": "the defect's own O", "neighbours_in_r²SCAN": "3 Si at 1.86 Å", "Bader_charge_in_r²SCAN_e": -1.68, "against": "the line of O_C(+2) in the same crystal", "shift_eV": {"r²SCAN": -1.0, "HSE06": -1.02, "PBEsol": -0.98}, "agreement_between_methods": "The three methods agree on the sign. They span 0.04 eV, or 4% of their mean size.", "parts_in_r²SCAN_eV": {"initial_state": -1.47, "screening": 0.47}, "alignment_and_images_included_in_r²SCAN_eV": -0.74, "reference_sites_in_r²SCAN": [{"neighbours": "4 Si at 2.00 to 2.02 Å", "Bader_charge_e": -1.66}]}, {"line": "Be 1s", "atom": "Be2", "which": "the defect's own Be", "neighbours_in_r²SCAN": "3 C at 1.79 to 1.80 Å", "Bader_charge_in_r²SCAN_e": 1.64, "against": "the line of Be_Si(-2) in the same crystal", "shift_eV": {"r²SCAN": 1.47, "HSE06": 1.5, "PBEsol": 1.43}, "agreement_between_methods": "The three methods agree on the sign. They span 0.07 eV, or 5% of their mean size.", "alignment_and_images_included_in_r²SCAN_eV": 0.68, "reference_sites_in_r²SCAN": [{"neighbours": "4 C at 1.90 to 1.91 Å", "Bader_charge_e": 1.64}]}, {"line": "Si 2p", "atom": "Si6", "which": "the Si whose bonds the defect changes most, or one of several such, which is on or near a site of its own, 1.9 Å from the nearest part of the defect", "neighbours_in_r²SCAN": "3 C at 1.85 to 1.86 Å and 1 O at 1.86 Å", "Bader_charge_in_r²SCAN_e": 2.8, "against": "the line of Si on the same kind of site in the perfect crystal", "shift_eV": {"r²SCAN": 1.13, "HSE06": 1.16, "PBEsol": 1.05}, "shift_from_the_mean_line_of_all_its_sites_eV": {"r²SCAN": 1.12, "HSE06": 1.14, "PBEsol": 1.02}, "agreement_between_methods": "The three methods agree on the sign. They span 0.11 eV, or 10% of their mean size.", "parts_in_r²SCAN_eV": {"initial_state": 1.03, "screening": 0.1}, "alignment_and_images_included_in_r²SCAN_eV": -0.07, "reference_sites_in_r²SCAN": [{"is_this_atom's": true, "share": 0.5, "neighbours": "4 C at 1.88 to 1.89 Å", "Bader_charge_e": 2.74, "shift_from_the_mean_eV": -0.02}, {"share": 0.5, "neighbours": "4 C at 1.89 to 1.90 Å", "Bader_charge_e": 2.73, "shift_from_the_mean_eV": 0.02}]}], "structure_in_r²SCAN": {"shape": "One O lies on a 4-fold site of C, with 3 Si at 1.86 Å. One Be lies 0.38 Å from a 4-fold site of Si, with 3 C at 1.79 to 1.80 Å. Those two atoms are 2.56 Å apart. The site of C that holds O is of kind 1 of 2, which has 4 Si at 1.88 to 1.90 Å in the perfect crystal. The site of Si that holds Be is of kind 1 of 2, which has 4 C at 1.88 to 1.89 Å in the perfect crystal.", "largest_force_eV_per_Å": 0.02, "triplet_above_the_closed_shell_at_this_structure_and_k_point_eV": 3.0, "nearest_and_most_shifted_atoms": {"columns": "atom, x, y and z (Å from the defect's middle), Bader charge (e), and initial-state shift (eV; Be 1s, C 1s, O 1s and Si 2p) from its own site in the perfect crystal, or for one of the defect's own atoms from its reference", "rows": ["O1 -0.001 -1.203 -0.429 -1.68 -1.47", "C3 -1.538 1.747 -0.317 -2.78 -0.82", "C4 1.539 1.749 -0.317 -2.78 -0.83", "C5 -0.001 0.863 2.192 -2.78 -0.81", "Si6 -1.571 -1.871 0.298 +2.80 +1.03", "Si7 1.571 -1.868 0.297 +2.79 +1.02", "Si8 0.001 -0.958 -2.272 +2.79 +1.01", "Si9 -1.538 3.497 0.295 +2.73 -0.23", "Si10 1.542 3.500 0.295 +2.73 -0.24", "Si11 -0.001 2.614 2.816 +2.72 -0.24", "C12 1.534 -3.608 -0.328 -2.74 +0.19", "C13 -1.534 -3.612 -0.326 -2.74 +0.20", "C14 -1.535 -1.829 -2.834 -2.74 +0.26", "C15 1.536 -1.829 -2.835 -2.74 +0.26", "C16 -3.034 -0.926 -0.331 -2.72 +0.26"]}, "references": {"Be_Si(-2)": "One Be lies on a 4-fold site of Si, with 4 C at 1.90 to 1.91 Å. The site of Si that holds Be is of kind 2 of 2, which has 4 C at 1.89 to 1.90 Å in the perfect crystal.", "O_C(+2)": "One O lies on a 4-fold site of C, with 4 Si at 2.00 to 2.02 Å. The site of C that holds O is of kind 1 of 2, which has 4 Si at 1.88 to 1.90 Å in the perfect crystal."}, "primitive_cell_Å": ["3.0779 0.0000 0.0000", "-1.5390 2.6655 0.0000", "0.0000 0.0000 10.0772"], "supercell_matrix": [[0, 4, 0], [2, -1, -1], [-5, -2, 0]], "nearest_image_Å": 12.3}, "run_times": ["r²SCAN relaxation in VASP, with core levels and a triplet's single point, 3 runs (160 atoms): 327 to 726 s each on 16 vCPUs (AMD EPYC, Intel Xeon).", "r²SCAN relaxation of the perfect cell in VASP, with core levels and Bader charges (160 atoms): 369 s on 16 vCPUs (AMD EPYC).", "r²SCAN single point in VASP, and its Bader charges in critic2, 4 runs (160 atoms): 214 to 310 s each on 16 vCPUs (AMD EPYC, Intel Xeon).", "r²SCAN single points without a core hole and with each, in VASP, from a semilocal warm-up, 5 runs (160 atoms): 379 to 752 s each on 16 vCPUs (AMD EPYC, Intel Xeon).", "HSE06 single point without a core hole, in VASP, from a semilocal warm-up, 4 runs (160 atoms): 555 to 760 s each on 16 vCPUs (AMD EPYC).", "HSE06 single point with a core hole, in VASP, from a semilocal warm-up, 9 runs (160 atoms): 361 to 757 s each on 16 vCPUs (AMD EPYC, Intel Xeon).", "PBEsol single points without a core hole and with each, in VASP, from a semilocal warm-up, 5 runs (160 atoms): 113 to 345 s each on 16 vCPUs (AMD EPYC).", "PBEsol single point without a core hole, in VASP, from a semilocal warm-up (160 atoms): 72 s on 16 vCPUs (AMD EPYC)."]}